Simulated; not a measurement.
{"formula": "LaAlO3", "space_group": "C2/c", "property": "band gap", "method": {"name": "HSE06, without phonons or spin–orbit coupling, but for the values that name the coupling", "program": "dft"}, "notes": ["HSE06's band edges were sought on its k-mesh, at points where the ground state's bands lie at or near their edges, and where its own levels pointed to a narrower gap. So a place that symmetry doesn't fix is usually taken from those bands, and is only rough.", "Coordinates of k are in the reciprocal axes of the conventional cell."], "values": {"band_gap_eV": 6.18, "gap_type": "indirect", "valence_top_at": "near k = (0.57, 0.1, −0.07)", "conduction_bottom_at": "Γ", "least_direct_gap_eV": 6.25, "least_direct_gap_at": "Γ", "band_gap_with_spin_orbit_eV": 6.16}, "measured": ["Measured on LaAlO3 (perovskite): band gap 5.6 eV (d-state bandgap).", "Measured on LaAlO3 (R-3c): band gap 5.6 eV (single crystal, optical measurement).", "Measured on LaAlO3 (phase not stated): band gap 5.8 eV.", "Measured on LaAlO3 (perovskite, R-3c): band gap 5.6 eV."], "structure": {"cell": {"a": 10.322, "b": 9.923, "c": 5.814, "beta": 104.21}, "sites": [["La", "4e", 0, 0.0984, 0.25], ["La", "4e", 0, 0.6756, 0.25], ["Al", "8f", 0.2078, 0.4101, 0.2604], ["O", "8f", 0.1184, 0.1124, 0.6588], ["O", "8f", 0.1232, 0.266, 0.1358], ["O", "8f", 0.1551, 0.4726, 0.5145]], "relaxed_in": "r²SCAN", "starting_structure": "a calculated one from the Alexandria database"}, "ground_state": {"method": "r²SCAN", "program": "dft", "energy_above_hull_meV_per_atom": 139, "band_gap_eV": 5.22, "magnetic_order": "none"}, "notes_on_the_results": {"notes": ["The gap with spin–orbit coupling is HSE06's, less the 0.02 eV that the coupling takes from the gap in r²SCAN on this structure.", "The remaining notes are on the crystal's structure and ground state.", "The crystal lies 139 meV per atom above another structure of this formula, a measured one (COD 1521190) in space group R-3c."], "on_the_method": {"known_error": "In our tests on 19 crystals other than halides to which it gave over 6 eV, HSE06 missed the measured gap, mostly an edge of absorption, by 0.65 eV on average, and was usually too narrow."}}, "run_times": {"this_property": ["HSE06 single point with band energies (20 atoms, 24 k-points, bands at 8 k-points): 17 s on 16 vCPUs (AMD EPYC).", "r²SCAN+SOC single point with band energies (20 atoms, 36 k-points, with a search for the band edges over many further k-points): 18 s on 16 vCPUs (AMD EPYC).", "Together these used 9.3 vCPU-minutes.", "Of these, the runs added for a study of the band edges with spin–orbit coupling (methods run: r²SCAN+SOC) used 4.8 vCPU-minutes.", "A calculation may also rest on runs that weren't added for it."]}}